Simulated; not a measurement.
{"film": "amorphous In–Ga–Zn oxide (In:Ga:Zn = 5:1:3)", "defect": "one added H", "method": "Plane-wave PAW DFT in VASP 6.6.1, with the potentials In_d, Ga_d_GW, Zn, O and H, at 450 eV, in a periodic amorphous cell of about 72 metal atoms, made self-consistent at the one k-point (¼, ¼, ¼). Each run begins with a rough one in PBEsol, which in a charged cell gives a BRMIX warning, as it starts from neutral atoms. Every run is a single point at a structure that r²SCAN relaxed in our DFT code, in a cell that a learned potential had quenched. A defect's structure is a minimum from a search about one site. It needn't be the lowest there, nor its charge the stable one. The cell has one defect for about 100 O, and a uniform background cancels any charge. Its O are matched to the perfect film's by the least movement, which also names any vacant site, and a distance from the defect is from the nearest of that site and its H. r²SCAN and LAK are meta-GGAs, and HSE06 is a screened hybrid. A quadrupole coupling, as NMR sees it, is C_Q = eQV_zz/h, where V_zz is the largest principal value in size of the electric field gradient at the nucleus, with the atoms at rest and no spin. η is that tensor's asymmetry, from 0 to 1, and near 1 the sign of C_Q means little. Q is 2.85783 for ²H, −25.58 for ¹⁷O, 772 for ¹¹⁵In, 107 for ⁷¹Ga and 122 for ⁶⁷Zn, in mb (Pyykkö, Mol. Phys. 116, 1328, 2018), the last good to 8%. The cores are frozen, so their polarisation is left out. The atoms described are any H, any hydroxyl's O, the nearest metal to any H on metal and, where electrons are trapped, the nearby metal or pair of metals whose spheres gain most s electrons in r²SCAN. Beside an H, those must also match the metals that hold the electrons in our DFT code. If that leaves no O or no metal, the most changed one is added, which is that within 4 Å whose 1s level the defect moves most, up or down. In, Ga and Zn count as bonded to O within 2.65, 2.35 and 2.5 Å, and to H within 2.45, 2.2 and 2.25, and H to O within 1.3.", "film's_making": "The film is modelled by 6 cubic, periodic and stoichiometric cells of 168 atoms, with no surface and no hydrogen of their own. A learned potential cooled each from a melt, at 10 K/ps from 1,900 to 700 K, at no pressure. 2 more of this film's cells were dropped for beginning to crystallise. r²SCAN relaxed the cells to zero pressure, though a cube keeps a shear stress of about 1 GPa, and aged them: it put a vacancy (neutral, and +2) or a proton at each O, or a hydride beside each metal atom, relaxed, undid that and relaxed again, and kept any form that was over 0.04 eV lower with no O–O or metal–metal bond. A wider search can still find lower ones. A sputtered or ALD film isn't made so, and its structure may differ.", "known_errors": "Against PySCF's r²SCAN with all electrons in 11 small molecules, the gradients at In, Ga and Zn were on average 10 to 12% too small with the usual potentials, and 2 to 4% with semicore ones, which free the next s and p shells. With either they were about 4% too small at O, and 3% too large at H. In four cells of amorphous InGaZnO₄, semicore potentials raised In's by 10%, Ga's by 9% and Zn's by 4%. No value here is corrected for that. In five defects' cells with the usual potentials, a cutoff of 600 eV or four k-points moved an element's in r²SCAN by under 1% on average. No larger cell was tried, and no second code has repeated a film.", "lab_check": "Against seven measured couplings of Zn, Ga and O in crystalline oxides and hydroxides, r²SCAN's median miss was 20%, which misses our bar of 15%, LAK's 20% and HSE06's 18%. r²SCAN's were 20 to 26% too small at three Ga, 43% at the one Zn, and up to 17% too large at three O. With semicore potentials, which we tried afterwards, its median miss was 18%. We found none at In or H, or in a film.", "series": "Quadrupole couplings: added H atoms in amorphous In–Ga–Zn oxide (In:Ga:Zn = 5:1:3)", "cell": {"name": "cell 2, site 151", "atoms_with_no_defect": "In40 Ga8 Zn24 O96", "side_Å": 12.97, "film's_density_g/cm³": 6.31}, "charge": "−1", "hydrogen_is": "a hydroxyl", "atoms_within_4_Å_of_the_defect_or_described_below,_by_their_numbers_in_this_cell,_xyz_in_Å": "H 168: 0.00 0.00 0.00; O 145: 0.60 -0.81 0.04; O 85: -0.96 1.15 -0.49; O 109: -2.08 -1.41 0.14; Zn 67: -0.44 -2.49 0.02; Zn 51: 2.27 -0.74 0.96; Zn 64: 1.53 -1.09 -1.84; In 1: 0.14 1.97 -2.06; In 36: -2.39 -0.16 -1.62; Ga 47: -1.63 2.32 0.82; O 79: 1.79 2.28 -0.70; O 122: 3.14 -0.36 -0.75; O 136: 0.90 0.26 -3.14; O 151: 0.45 -2.87 -1.74; O 125: -2.61 1.14 1.85; In 22: -2.30 -0.98 2.42; O 144: -0.28 3.25 1.65; Ga 40: 3.42 1.46 -0.62; O 81: -1.59 -1.42 -3.13; O 78: 2.68 -0.01 2.69; Zn 50: 1.11 3.78 0.29; In 17: -0.09 -2.64 3.05", "about_this_form": ["Its H is bonded as at charge +1, and metals nearby trap the two further electrons. Except in Ga-rich films with no In, such forms nearly always lie over their site's form at +1 in HSE06, even with the Fermi level at the conduction edge.", "The film doesn't go back once this defect is undone, so its changes include a lasting rearrangement."], "nuclei": [{"nucleus": "²H of atom 168", "is": "a hydroxyl's H", "neighbours_(and_how_many_O_each_metal_has)": "nearest O at 1.007 and 1.57 Å; its O has Zn at 1.91 Å (4 O), Zn at 1.97 Å (4 O), Zn at 2.12 Å (5 O)", "C_Q_MHz": {"r²SCAN": 0.174, "LAK": 0.171, "HSE06": 0.174}, "η": {"r²SCAN": 0.02, "LAK": 0.02, "HSE06": 0.02}}, {"nucleus": "¹⁷O of atom 145", "is": "a hydroxyl's O", "neighbours_(and_how_many_O_each_metal_has)": "Zn at 1.91 Å (4 O), Zn at 1.97 Å (4 O), Zn at 2.12 Å (5 O); H at 1.007 Å", "from_the_defect_Å": 1.01, "in_the_perfect_film": "Zn at 1.93 Å (4 O), Zn at 2.11 Å (4 O), In at 2.18 Å (6 O), In at 2.20 Å (6 O)", "moved_from_there_Å": 2.16, "in_the_perfect_film_in_r²SCAN": {"C_Q_MHz": -3.56, "η": 0.89}, "C_Q_MHz": {"r²SCAN": -4.17, "LAK": -4.39, "HSE06": -4.25}, "η": {"r²SCAN": 0.4, "LAK": 0.39, "HSE06": 0.39}}, {"nucleus": "¹¹⁵In of atom 17", "is": "a metal with a share of the trapped electrons", "neighbours": "O at 2.14, 2.18 and 2.20 Å; nearest metal In at 2.84 Å", "from_the_defect_Å": 4.04, "in_the_perfect_film": "O at 2.13, 2.18, 2.18, 2.19, 2.24 and 2.34 Å; nearest metal Zn at 3.05 Å", "moved_from_there_Å": 1.05, "s_electrons_gained_in_r²SCAN": 0.2, "in_the_perfect_film_in_r²SCAN": {"C_Q_MHz": 146, "η": 0.73}, "C_Q_MHz": {"r²SCAN": 319, "LAK": 320, "HSE06": 335}, "η": {"r²SCAN": 0.54, "LAK": 0.61, "HSE06": 0.55}}, {"nucleus": "¹¹⁵In of atom 22", "is": "a metal with a share of the trapped electrons", "neighbours": "O at 2.16, 2.21, 2.33, 2.34 and 2.46 Å; nearest metal In at 2.84 Å", "from_the_defect_Å": 3.48, "in_the_perfect_film": "O at 2.12, 2.20, 2.20, 2.26, 2.30 and 2.44 Å; nearest metal Ga at 3.08 Å", "moved_from_there_Å": 0.14, "s_electrons_gained_in_r²SCAN": 0.11, "in_the_perfect_film_in_r²SCAN": {"C_Q_MHz": -179, "η": 0.6}, "C_Q_MHz": {"r²SCAN": 233, "LAK": 235, "HSE06": 245}, "η": {"r²SCAN": 0.59, "LAK": 0.67, "HSE06": 0.61}}], "other_atoms_within_4_Å": {"columns": "the atom (and its neighbours), its distance from the defect in Å, C_Q in MHz in the perfect film in r²SCAN, the same here in r²SCAN, LAK and HSE06, and η here in r²SCAN", "rows": ["O 85 (In2Ga) 1.57 4.18 3.45 -3.25 3.63 0.96", "O 109 (In3Zn) 2.51 2.25 1.82 1.77 1.87 0.42", "Zn 67 (4 O) 2.52 29.5 20.9 21.4 21.2 0.49", "Zn 51 (4 O) 2.57 40.6 -18.7 -19.0 -19.6 0.67", "Zn 64 (5 O, was 4 O) 2.63 17.9 -7.9 8.0 -8.1 1.00", "In 1 (6 O, was 5 O) 2.85 -278 -244 -242 -256 0.75", "In 36 (6 O) 2.89 124 137 136 145 0.39", "Ga 47 (4 O) 2.95 -10.9 -12.7 -12.7 -13.2 0.71", "O 79 (InGaZn) 2.99 4.53 4.62 4.27 4.86 0.48", "O 122 (GaZn3, was GaZn2) 3.25 5.11 3.26 3.10 3.36 0.47", "O 136 (In2Zn2) 3.28 1.83 -1.84 -1.72 -1.99 1.00", "O 151 (InGaZn2, was GaZn2) 3.39 4.50 2.55 2.40 2.67 0.38", "O 125 (InGa2) 3.40 4.87 4.94 4.66 5.13 0.20", "O 144 (InGaZn2) 3.65 4.05 3.67 3.43 3.82 0.34", "Ga 40 (4 O) 3.77 10.6 -3.8 -3.7 -3.8 0.42", "O 81 (In3) 3.79 6.34 6.06 5.62 6.36 0.20", "O 78 (In2Zn2) 3.80 -1.64 3.00 2.71 3.18 0.79", "Zn 50 (4 O) 3.95 21.9 23.6 24.1 24.2 0.63"]}, "run_times": ["r²SCAN ground state, with core levels and field gradients, in VASP, 2 runs (168 to 169 atoms): 593 to 779 s each on 16 vCPUs (Intel Xeon).", "LAK ground state, with core levels and field gradients, in VASP (169 atoms): 660 s on 16 vCPUs (Intel Xeon).", "HSE06 ground state, with core levels and field gradients, in VASP (169 atoms): 2,559 s on 16 vCPUs (Intel Xeon)."]}